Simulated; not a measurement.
{"material": "amorphous B₀.₉Al₀.₁O₁.₅ on monolayer MoS₂", "family": "amorphous insulators on monolayer channels", "design": {"channel": "MoS2", "host": "B", "guest": "Al", "share": 0.1, "nitrogen": 0}, "what": "one cell of amorphous B₀.₉Al₀.₁O₁.₅", "formula": "Al5B47O78", "method": "Quenched from the melt with the learned potential PET-MAD, which also gave the vibrations, and relaxed with its cell in r²SCAN (our DFT code). The gap with vibrations is from one snapshot, so its difference from the gap at rest is noisy. A gap is at Γ. It passes over one filled level for every 20 anions, and up to as many empty ones that are spread over fewer than ten atoms. The optical permittivity is from r²SCAN in VASP.", "check_against_measurements": {"summary": "This method failed its check, against 20 barriers for holes by photoemission on MoS₂ and WS₂ of one or more layers. A change of insulator was 1.31 eV off (root mean square), where 0.5 was allowed and predicting no change gives 1.28. The values were 1.0 eV off, and the worst, one each of TiO₂ and ZnO, 2.5 eV. Three changes of channel on silica were 0.95 eV off, against 0.57. Six conduction edges by internal photoemission were from 0.4 eV too low to 1.4 eV too high. These figures are from before hydrogen was tethered to the anions in the melt. The channel's gap, which the barrier for electrons subtracts, is unchecked, as are the density, the permittivity and the bonds.", "properties": {}}, "caveats": ["By our own rule, a cell is partly crystallised if its cations' strongest Bragg peak is over half a perfect crystal's. Glassy ones have 0.15 to 0.4 of it, and some lie between.", "The hybrid's gaps of these glasses can miss those of real films by about 2 eV either way. Silica's is 9.9 eV against a measured 8.9 (Afanas'ev and Stesmans, 2000)."], "quench_ps": 14.1, "partly_crystallised": false, "density_g_cm3": 1.519, "optical_permittivity_zz": 1.925, "gap_ev": {"r2scan": 6.078, "hse06": 7.13, "dielectric_dependent_pbe0": 10.575, "dielectric_dependent_pbe0_with_vibrations": 10.049}, "cations": {"Al": {"anions_around": 4.4, "median_bond_angstrom": 1.766}, "B": {"anions_around": 3.043, "median_bond_angstrom": 1.365}}, "largest_force_left_ev_angstrom": 0.046, "structure_from_learned_potential": {"lattice_angstrom": [[12.519, 0.0, 0.0], [0.0, 12.519, 0.0], [0.0, 0.0, 12.519]], "sites_fractional": [["O", 0.4058, 0.9805, 0.3143], ["B", 0.0019, 0.933, 0.9045], ["B", 0.1427, 0.7747, 0.5883], ["O", 0.2983, 0.1307, 0.5749], ["O", 0.0102, 0.8286, 0.9244], ["O", 0.5778, 0.4342, 0.069], ["O", 0.6302, 0.1324, 0.9127], ["O", 0.5586, 0.0028, 0.0319], ["B", 0.6767, 0.2155, 0.1747], ["O", 0.4562, 0.0375, 0.5458], ["B", 0.9404, 0.013, 0.2488], ["O", 0.4149, 0.4899, 0.7031], ["O", 0.4696, 0.6118, 0.4409], ["B", 0.0303, 0.7102, 0.1611], ["O", 0.9356, 0.6417, 0.4245], ["O", 0.0955, 0.7912, 0.1343], ["O", 0.7904, 0.9558, 0.4866], ["O", 0.3939, 0.5018, 0.0722], ["B", 0.2152, 0.3569, 0.0227], ["O", 0.1307, 0.2111, 0.5451], ["O", 0.9612, 0.6216, 0.8464], ["O", 0.2681, 0.6637, 0.3143], ["B", 0.947, 0.6305, 0.3188], ["O", 0.6317, 0.52, 0.4775], ["O", 0.0433, 0.3272, 0.6607], ["B", 0.9063, 0.546, 0.7938], ["O", 0.5917, 0.1564, 0.1402], ["O", 0.5641, 0.6402, 0.8142], ["B", 0.0236, 0.4066, 0.7336], ["B", 0.6984, 0.6052, 0.4669], ["B", 0.8848, 0.9836, 0.4399], ["B", 0.354, 0.0347, 0.5763], ["O", 0.5045, 0.8451, 0.7286], ["O", 0.9467, 0.0965, 0.18], ["B", 0.8822, 0.2596, 0.9845], ["O", 0.6626, 0.3219, 0.1917], ["B", 0.5782, 0.0388, 0.9308], ["B", 0.461, 0.7666, 0.6732], ["O", 0.9049, 0.9855, 0.9007], ["B", 0.2118, 0.9509, 0.6749], ["O", 0.7842, 0.2216, 0.9548], ["O", 0.573, 0.9907, 0.4035], ["B", 0.5231, 0.5245, 0.4841], ["B", 0.9745, 0.7063, 0.5046], ["B", 0.0996, 0.313, 0.5702], ["O", 0.2049, 0.6795, 0.7869], ["O", 0.714, 0.658, 0.9288], ["B", 0.5505, 0.9989, 0.5104], ["O", 0.4843, 0.7498, 0.5698], ["B", 0.8715, 0.0298, 0.8061], ["O", 0.0906, 0.9951, 0.8847], ["O", 0.235, 0.5424, 0.4556], ["O", 0.0303, 0.6697, 0.2625], ["B", 0.5148, 0.9884, 0.3119], ["O", 0.919, 0.0041, 0.7122], ["B", 0.3444, 0.494, 0.9609], ["B", 0.2677, 0.5601, 0.3526], ["B", 0.4903, 0.4702, 0.0217], ["B", 0.7732, 0.5661, 0.9165], ["B", 0.7954, 0.74, 0.5773], ["O", 0.9512, 0.484, 0.7134], ["B", 0.3907, 0.4512, 0.6074], ["O", 0.2603, 0.3348, 0.1172], ["O", 0.7849, 0.0965, 0.8082], ["O", 0.1414, 0.9725, 0.1161], ["O", 0.9477, 0.3024, 0.9094], ["O", 0.1179, 0.8709, 0.6371], ["O", 0.2611, 0.9613, 0.9659], ["O", 0.4773, 0.3652, 0.2164], ["B", 0.313, 0.7592, 0.3334], ["B", 0.1913, 0.1344, 0.5894], ["O", 0.7224, 0.6651, 0.1749], ["O", 0.7093, 0.6544, 0.3682], ["O", 0.1526, 0.6439, 0.964], ["O", 0.2919, 0.4794, 0.2881], ["Al", 0.3506, 0.4136, 0.1856], ["O", 0.1428, 0.0507, 0.6474], ["O", 0.2852, 0.8423, 0.2665], ["O", 0.8005, 0.5278, 0.8173], ["O", 0.4669, 0.444, 0.5275], ["O", 0.265, 0.4217, 0.9477], ["O", 0.2399, 0.7305, 0.6102], ["O", 0.9792, 0.9827, 0.4917], ["O", 0.9091, 0.2545, 0.0898], ["O", 0.3842, 0.6992, 0.727], ["B", 0.275, 0.7037, 0.7085], ["O", 0.3016, 0.9441, 0.6076], ["B", 0.7529, 0.6376, 0.2727], ["O", 0.3276, 0.9759, 0.1409], ["B", 0.5692, 0.3724, 0.1635], ["B", 0.7205, 0.9196, 0.5594], ["O", 0.3851, 0.7784, 0.4141], ["O", 0.0803, 0.725, 0.5152], ["Al", 0.8337, 0.6079, 0.1096], ["O", 0.7725, 0.1663, 0.1935], ["O", 0.7496, 0.644, 0.5532], ["O", 0.6284, 0.9736, 0.5817], ["O", 0.5434, 0.9805, 0.8458], ["O", 0.1161, 0.3179, 0.9963], ["B", 0.3397, 0.9338, 0.241], ["B", 0.0782, 0.8973, 0.1595], ["Al", 0.0167, 0.979, 0.6226], ["O", 0.8155, 0.522, 0.0064], ["B", 0.2424, 0.9679, 0.0729], ["O", 0.6218, 0.8111, 0.876], ["Al", 0.0235, 0.6946, 0.9431], ["B", 0.1946, 0.9632, 0.8781], ["B", 0.225, 0.6394, 0.8879], ["O", 0.9623, 0.6696, 0.0816], ["O", 0.3278, 0.5948, 0.9024], ["O", 0.5678, 0.9852, 0.217], ["B", 0.8741, 0.1749, 0.1565], ["B", 0.5737, 0.049, 0.1293], ["O", 0.8604, 0.5859, 0.2611], ["O", 0.2388, 0.937, 0.7824], ["B", 0.0506, 0.3409, 0.9134], ["O", 0.1234, 0.3963, 0.5025], ["B", 0.6321, 0.7018, 0.8696], ["O", 0.4611, 0.4709, 0.9152], ["B", 0.2182, 0.4499, 0.5112], ["O", 0.2889, 0.4144, 0.5862], ["Al", 0.4449, 0.5738, 0.8061], ["B", 0.5556, 0.8769, 0.8192], ["O", 0.995, 0.9194, 0.2265], ["O", 0.8774, 0.0162, 0.3361], ["B", 0.7355, 0.1495, 0.8901], ["B", 0.4433, 0.7109, 0.4757], ["O", 0.7325, 0.822, 0.609], ["O", 0.9046, 0.7528, 0.574], ["O", 0.0802, 0.4018, 0.8278]]}, "structure_after_r2scan": {"lattice_angstrom": [[12.19, 0.149, -0.286], [0.149, 13.468, -0.266], [-0.286, -0.266, 12.608]], "sites_fractional": [["O", 0.3957, 0.903, 0.304], ["B", 0.9783, 0.8939, 0.8855], ["B", 0.1503, 0.7912, 0.6047], ["O", 0.272, 0.1405, 0.5768], ["O", 0.9696, 0.7989, 0.9074], ["O", 0.5795, 0.4088, 0.0385], ["O", 0.652, 0.1087, 0.9227], ["O", 0.5837, 0.9794, 0.0205], ["B", 0.6806, 0.1788, 0.1308], ["O", 0.4241, 0.0576, 0.5069], ["B", 0.9552, 0.0477, 0.2462], ["O", 0.4094, 0.5407, 0.7122], ["O", 0.4716, 0.6083, 0.4743], ["B", 0.0005, 0.7394, 0.1639], ["O", 0.939, 0.6702, 0.4308], ["O", 0.0564, 0.8149, 0.1281], ["O", 0.7851, 0.0361, 0.4688], ["O", 0.4035, 0.4949, 0.0763], ["B", 0.2066, 0.3791, 0.0154], ["O", 0.0991, 0.2204, 0.6124], ["O", 0.9531, 0.5887, 0.8743], ["O", 0.265, 0.6117, 0.3261], ["B", 0.9363, 0.6659, 0.3243], ["O", 0.6571, 0.5648, 0.5208], ["O", 0.046, 0.3902, 0.616], ["B", 0.8906, 0.5219, 0.8185], ["O", 0.5925, 0.1206, 0.1448], ["O", 0.5689, 0.6354, 0.8773], ["B", 0.0141, 0.4146, 0.7161], ["B", 0.704, 0.646, 0.4828], ["B", 0.8892, 0.037, 0.4309], ["B", 0.3346, 0.0534, 0.5647], ["O", 0.5624, 0.8112, 0.7408], ["O", 0.9694, 0.1143, 0.1697], ["B", 0.8747, 0.2669, 0.954], ["O", 0.6697, 0.2793, 0.1271], ["B", 0.6213, 0.0124, 0.9287], ["B", 0.4758, 0.7634, 0.6975], ["O", 0.8873, 0.9575, 0.8813], ["B", 0.2126, 0.9664, 0.6748], ["O", 0.7727, 0.2389, 0.9162], ["O", 0.5405, 0.0055, 0.3685], ["B", 0.5482, 0.546, 0.5244], ["B", 0.9806, 0.7383, 0.5053], ["B", 0.1133, 0.3157, 0.579], ["O", 0.2136, 0.7159, 0.8221], ["O", 0.7398, 0.6409, 0.9722], ["B", 0.5237, 0.0261, 0.4744], ["O", 0.464, 0.7481, 0.5925], ["B", 0.8656, 0.0143, 0.7944], ["O", 0.0758, 0.9364, 0.8619], ["O", 0.2534, 0.4948, 0.4594], ["O", 0.0052, 0.7202, 0.2696], ["B", 0.4824, 0.9623, 0.2854], ["O", 0.9069, 0.9883, 0.6994], ["B", 0.3364, 0.5089, 0.9707], ["B", 0.2883, 0.5171, 0.3619], ["B", 0.4883, 0.4587, 0.0112], ["B", 0.7787, 0.5383, 0.9546], ["B", 0.798, 0.8034, 0.5438], ["O", 0.9241, 0.4747, 0.7269], ["B", 0.4179, 0.4734, 0.6318], ["O", 0.2594, 0.3501, 0.1046], ["O", 0.8009, 0.0977, 0.804], ["O", 0.1429, 0.9648, 0.1114], ["O", 0.9337, 0.3254, 0.8933], ["O", 0.1224, 0.8889, 0.6277], ["O", 0.2491, 0.9177, 0.9601], ["O", 0.4909, 0.3348, 0.1794], ["B", 0.2974, 0.7058, 0.344], ["B", 0.17, 0.1419, 0.6147], ["O", 0.6941, 0.6627, 0.184], ["O", 0.6959, 0.6634, 0.3759], ["O", 0.1443, 0.6601, 0.9803], ["O", 0.3393, 0.45, 0.2999], ["Al", 0.3676, 0.4015, 0.1779], ["O", 0.133, 0.0556, 0.6607], ["O", 0.2747, 0.77, 0.2633], ["O", 0.7878, 0.5011, 0.854], ["O", 0.5128, 0.4675, 0.575], ["O", 0.2439, 0.4553, 0.9557], ["O", 0.2462, 0.7538, 0.6467], ["O", 0.9808, 0.0122, 0.4877], ["O", 0.9195, 0.2324, 0.0469], ["O", 0.3972, 0.7274, 0.768], ["B", 0.284, 0.7338, 0.7455], ["O", 0.3012, 0.9687, 0.6073], ["B", 0.7376, 0.6477, 0.2808], ["O", 0.3126, 0.8778, 0.1299], ["B", 0.5777, 0.3386, 0.1198], ["B", 0.7132, 0.9812, 0.517], ["O", 0.3494, 0.7413, 0.4369], ["O", 0.0878, 0.732, 0.5375], ["Al", 0.8097, 0.6222, 0.1119], ["O", 0.7824, 0.1345, 0.1274], ["O", 0.7556, 0.711, 0.5515], ["O", 0.6124, 0.0204, 0.5432], ["O", 0.6217, 0.9491, 0.8414], ["O", 0.11, 0.3361, 0.9809], ["B", 0.3278, 0.8516, 0.2333], ["B", 0.0665, 0.9137, 0.1593], ["Al", 0.0106, 0.9821, 0.6159], ["O", 0.8171, 0.5044, 0.0478], ["B", 0.2334, 0.9188, 0.0661], ["O", 0.6646, 0.7886, 0.9046], ["Al", 0.0042, 0.6846, 0.9528], ["B", 0.1869, 0.9327, 0.8684], ["B", 0.2245, 0.6634, 0.9145], ["O", 0.9399, 0.6824, 0.0882], ["O", 0.3266, 0.6112, 0.929], ["O", 0.5143, 0.9676, 0.1845], ["B", 0.8878, 0.1639, 0.1149], ["B", 0.5669, 0.0251, 0.1179], ["O", 0.8526, 0.6144, 0.2684], ["O", 0.2447, 0.9459, 0.7799], ["B", 0.0424, 0.3493, 0.8942], ["O", 0.1877, 0.3369, 0.5071], ["B", 0.653, 0.6888, 0.9147], ["O", 0.4432, 0.4766, 0.911], ["B", 0.2599, 0.4135, 0.5209], ["O", 0.3343, 0.4096, 0.6044], ["Al", 0.4426, 0.5937, 0.8341], ["B", 0.6134, 0.8489, 0.8322], ["O", 0.9987, 0.9527, 0.2337], ["O", 0.8947, 0.0719, 0.3307], ["B", 0.7422, 0.1471, 0.8796], ["B", 0.4256, 0.6978, 0.5023], ["O", 0.7298, 0.8822, 0.5384], ["O", 0.9121, 0.8108, 0.5469], ["O", 0.0784, 0.3827, 0.8012]]}, "run_times": ["r²SCAN and HSE06 on the channel in our DFT code, 2 runs (3 to 12 atoms): 8 to 30 s each on 16 vCPUs (AMD EPYC, Intel Xeon).", "melt, quench and vibrations of the glass with PET-MAD, 6 runs (130 atoms): 1,109 to 1,446 s each on 4 vCPUs (Intel Xeon).", "r²SCAN relaxation of the glass in our DFT code, 6 runs (130 atoms): 233 to 2,054 s each on 16 vCPUs (AMD EPYC, Intel Xeon).", "levels of the glass in our DFT code, once with HSE06 and twice with dielectric-dependent PBE0, 6 runs (130 atoms): 219 to 491 s each on 16 vCPUs (AMD EPYC, Intel Xeon).", "melt and quench of the film with PET-MAD, 16 runs (157 atoms): 1,131 to 3,409 s each on 4 vCPUs (AMD EPYC, Intel Xeon).", "relaxation of the sheet on the film with PET-MAD and D3, 16 runs (193 atoms): 556 to 1,298 s each on 4 vCPUs (AMD EPYC).", "r²SCAN+rVV10 relaxation of the stack in our DFT code, 16 runs (193 atoms): 62 to 158 s each on 16 vCPUs (AMD EPYC, Intel Xeon)."]}